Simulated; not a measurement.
{"formula": "LiVO2", "space_group": "R-3m", "property": "relaxed structure and ground state", "method": {"name": "r²SCAN+D4", "program": "dft", "in_general": "The crystal is relaxed with density functional theory in a plane-wave PAW code, using r²SCAN+D4, with spin. That is r²SCAN, a meta-GGA functional, with the D4 correction for dispersion forces. DFT starts from a learned potential's guess (PET-MAD or PET-OMat) where that lies near the starting structure, and from the starting structure too where the guess goes far. A few collinear magnetic orders are tried wherever a moment survives, and the relaxation keeps the starting symmetry unless such an order lowers it. All this is at 0 K, for perfectly ordered crystals, without zero-point energy, spin–orbit coupling or a Hubbard U. D4 adds an attraction between pairs of atoms, whose strength goes by their elements, their numbers of neighbours and their estimated charges, and a term for triples. For many elements the pairs' strength can change abruptly with the number of neighbours, which put steps of up to 40 meV per atom in the energies of their measured crystals as we scaled the cells. Such steps turned up with Be, Na, Mg, K, Ca, Cr, Mn, Fe, Co, Ni, Rb, Sr, Tc, Ru, Pd, In, Sn, Cs, Ba, Eu, Re, Os, Tl and Pb, though seldom with some of them. Smaller ones, of up to about 7 meV per atom, also turned up with some of the other elements, most often Mo and W."}, "caution": "Some of these results are doubtful; see the notes after them.", "structure": {"cell": {"a": 2.882, "c": 14.514}, "sites": [["Li", "3a", 0, 0, 0], ["V", "3b", 0, 0, 0.5], ["O", "6c", 0, 0, 0.2448]], "relaxed_in": "r²SCAN+D4", "starting_structure": "a calculated one from the Materials Project", "before_relaxation": {"space_group": "R-3m", "cell": {"a": 2.888, "c": 14.577}, "sites": [["Li", "3a", 0, 0, 0], ["V", "3b", 0, 0, 0.5], ["O", "6c", 0, 0, 0.2451]]}}, "values": {"volume_Å3_per_atom": 8.7, "density_g_per_cm3": 4.29, "formation_energy_eV_per_atom": -2.592, "band_gap_eV": 0.49, "least_direct_gap_eV": 0.68, "magnetic_order": "antiferromagnetic", "net_spin_moment_μB_per_formula_unit": 0.0, "largest_atomic_spin_moment_μB": 1.4}, "notes_on_the_results": {"notes": ["Relaxed LiVO₂: space group R-3m, 4 atoms in the primitive cell, 8.70 Å³ per atom, 4.29 g/cm³", "Neighbours: Li has 6 O at 2.10 Å [LiO₆ octahedron, angles 87 to 93°]. V has 6 O at 2.01 Å [VO₆ octahedron]. O has 3 V at 2.01 Å and 3 Li at 2.10 Å. The shortest Li–Li distance is 2.88 Å, V–V 2.88 Å and Li–V 2.94 Å.", "Formation energy: −2.592 eV per atom, from bcc Li (space group Im-3m), bcc V (space group Im-3m) and O₂ molecules.", "Magnetism: undecided, since the states that were compared may fill their orbitals differently. The results here are for the one that ends lowest, which is antiferromagnetic, with no net moment. Spins are opposed in 2/3 of the V–V pairs at 2.88 Å. The spins form alternating (012) layers, 2.4 Å apart. The moments within atomic spheres, whose radii are about 0.4 of each atom's shortest bond and so grow with it, are V ±1.40 μB.", "This is the lowest state found from ten collinear starts. On the structure relaxed from parallel spins, rougher runs with fewer k-points give the states these energies in meV per V, by the share of V–V pairs that are opposed: this order (2/3 at 2.91 Å, 2/3 at 5.04 Å and 2/3 at 5.09 Å), −56; 2/3 at 2.91 Å, 2/3 at 5.04 Å and 1/3 at 5.09 Å, −56; 2/3 at 2.91 Å, 2/3 at 5.04 Å and half at 5.09 Å, −56; 2/3 at 2.91 Å, 1/3 at 5.04 Å and 2/3 at 5.09 Å, −46; parallel, 0. With each relaxed and with the full k-points, this state lies 80 meV per V below parallel spins. The list leaves out further states, from −46 up.", "This order drops a symmetry axis through the V ions, whose partly filled d level can then take a filling of its orbitals that parallel spins may have missed. So its difference from parallel spins may not be a coupling of the spins and isn't counted as one, and the order is in doubt.", "This order strains the crystal by up to 1.1% and shifts atoms by up to 0.02 Å, which is averaged out in the structure above. Before that averaging, V has 6 O (4 at 2.00 and 2 at 2.05 Å).", "Band gap (r²SCAN+D4): 0.49 eV, indirect. The least direct gap is 0.68 eV. That is in the zone of the magnetic cell, which is twice as large as the crystal's primitive cell and folds its bands."], "on_the_method": {"caveats": ["This order drops a symmetry axis through the V ions, whose partly filled d level can then take a filling of its orbitals that parallel spins may have missed. So its difference from parallel spins may not be a coupling of the spins and isn't counted as one, and the order is in doubt."]}}, "run_times": {"this_calculation": ["r²SCAN+D4 single point, 15 runs: from 3 s (4 atoms, 432 k-points, light settings) to 9 s (4 atoms, 1,600 k-points, spin-polarised, light settings) on 4 vCPUs (AMD EPYC), summing to 79 s.", "r²SCAN+D4 single point, 5 runs (spin-polarised): from 5 s (16 atoms, 128 k-points, light settings) to 34 s (8 atoms, 560 k-points) on 16 vCPUs, summing to 65 s.", "r²SCAN+D4 relaxation (4 atoms, 500 k-points, spin-polarised, 7 steps): 6 s on 4 vCPUs (AMD EPYC).", "r²SCAN+D4 relaxation, 2 runs (8 atoms, spin-polarised): 11 s (250 k-points, 7 steps) and 16 s (560 k-points, 10 steps) on 16 vCPUs (AMD EPYC).", "r²SCAN+D4 single point with band energies, 3 runs (8 atoms, 560 k-points, spin-polarised): from 5 s (bands at 17 k-points) to 11 s (bands at 476 k-points) on 16 vCPUs (AMD EPYC), summing to 22 s.", "Together these used 36 vCPU-minutes."]}}